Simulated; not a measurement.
{"formula": "InBO3", "space_group": "Pnma", "property": "band gap", "method": {"name": "HSE06, without phonons or spin–orbit coupling, but for the values that name the coupling", "program": "dft", "known_error": "In our tests on crystals other than halides to which it gave 4 to 6 eV, HSE06 missed 14 measured band gaps by 0.4 eV on average, nearly always too narrow, and 28 edges of absorption by as much, either way."}, "notes": ["HSE06's band edges were sought on its k-mesh, at points where the ground state's bands lie at or near their edges, and where its own levels pointed to a narrower gap. So a place that symmetry doesn't fix is usually taken from those bands, and is only rough.", "Coordinates of k are in the reciprocal axes of the conventional cell."], "structure": {"cell": {"a": 6.068, "b": 7.857, "c": 4.53}, "sites": [["In", "4a", 0, 0, 0], ["B", "4c", 0.1304, 0.25, 0.4903], ["O", "4c", 0.04, 0.25, 0.2134], ["O", "8d", 0.1805, 0.0981, 0.6282]], "relaxed_in": "r²SCAN", "starting_structure": "a calculated one from the Alexandria database"}, "values": {"band_gap_eV": 4.55, "gap_type": "indirect", "valence_top_at": "near k = (0, 0, 0.39)", "conduction_bottom_at": "Γ", "least_direct_gap_eV": 4.68, "least_direct_gap_at": "Γ", "band_gap_with_spin_orbit_eV": 4.55}, "measured": ["Measured on InBO3 (calcite type, R-3c): band gap 5.3 eV (powder).", "Measured on InBO3 (R-3c): band gap 5.4 eV (powder)."], "ground_state": {"method": "r²SCAN", "program": "dft", "energy_above_hull_meV_per_atom": 45, "band_gap_eV": 3.36, "magnetic_order": "none"}, "notes_on_the_results": {"notes": ["Spin–orbit coupling doesn't change the gap in r²SCAN on this structure, and so is taken not to change HSE06's.", "The remaining notes are on the crystal's structure and ground state.", "The crystal lies 45 meV per atom above another structure of this formula, a measured one (COD 2010257) in space group R-3c."]}, "run_times": {"this_property": ["HSE06 single point with band energies (20 atoms, 24 k-points, bands at 5 k-points): 14 s on 16 vCPUs (AMD EPYC).", "r²SCAN+SOC single point with band energies (20 atoms, 54 k-points, with a search for the band edges over many further k-points): 12 s on 16 vCPUs (AMD EPYC).", "Together these used 6.9 vCPU-minutes.", "Of these, the runs added for a study of the band edges with spin–orbit coupling (methods run: r²SCAN+SOC) used 3.2 vCPU-minutes.", "A calculation may also rest on runs that weren't added for it."]}}